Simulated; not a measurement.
{"step": "CHCN* → CH* + CN*", "face": "NiAl(100)", "about": "Part of a network of reactions for the thermal atomic layer deposition of NiAl on itself. The slab was cut from the crystal at rev-vdW-DF2's lattice (a = 2.881 Å), and is 8.6 Å thick, with its lowest 57% of atoms held and Al outermost. In rev-vdW-DF2 its surface energy is 26% above that of the lowest face that was tried, (110), at chemical potentials midway between those of the film's equilibria with its two neighbouring solids. In rev-vdW-DF2's tests of this slab with Cl, CO and an adatom, a finer k-mesh than the energies' moved an energy of adsorption by up to 0.02 eV (1.4%), a wider cell (where the site was the same) by 0.007 eV (0.4%), and more held layers by 0.03 eV (1.9%), where the percentages are of those energies' mean size.", "method": "Plane-wave PAW DFT in our DFT code. rev-vdW-DF2 made the structures and vibrations, from starts that learned potentials proposed, and r²SCAN+rVV10, optB88-vdW and RPBE are single points on those structures. optB88-vdW is close kin to rev-vdW-DF2, so their agreement shows little, and RPBE has no dispersion, so it binds large fragments too weakly. A star marks what is adsorbed. Each fragment is alone in its cell on a clean face, where a film that grows is crowded and rough. Energies are electronic, with no zero-point energy unless they say so. The slab is Al48Ni36, with its lowest 48 atoms held, in a cell of 1.00 nm² by 25 Å, with a dipole correction. Its k-mesh is 2×2 shifted for structures and 3×3 shifted for energies, which are extrapolated from a Gaussian smearing of 0.2 eV. Each energy had a search for lower electronic states. rev-vdW-DF2's also tested for a magnet, and the other methods have spin only where it found one. Wavenumbers are with the slab held still, so by the reduced mass the stretch of a bond to one of its atoms is too low, by up to about half where that atom is much the lighter. Reactants and products are each at their lowest found, and apart, from runs that aren't among those timed here. Atoms count as bonded within 1.22 times the sum of their covalent radii plus 0.1 Å, and hollows of different stacking aren't told apart.", "search": "The learned potential PET-MAD began 18 scans and 40 guesses with the bonds half made, and refined the lowest, which it also tried at 24 other places. Another learned potential climbed from 32 copies of the lowest tops. DFT tried 2 of the lowest paths, and a lower one may exist. Moves between sites and conformers are taken to be faster than the step. One calculator jumped between all these structures, which is the likely cause of any warning on its trajectory's energy.", "known_errors": ["Against 15 barriers of small molecules on Ru, Rh, Ir and NiAl, derived from measurements (three are those of functionals that match molecular beams, one of them RPBE), the mean absolute error was 0.41 eV (46% of the mean size) in rev-vdW-DF2, 0.50 (55%) in r²SCAN+rVV10, 0.35 (39%) in optB88-vdW and 0.16 (18%) in RPBE. On average rev-vdW-DF2 put the 7 from the gas 0.56 eV (77%) too low, the 5 splittings on the surface 0.29 eV (31%) too low and the 3 recombinations 0.28 eV (22%) too high. In rev-vdW-DF2, 29 differences between them of over 0.2 eV (0.87 on average) were 58% off, and 86% had the right sign. So rev-vdW-DF2 missed our pass mark (0.2 eV and 25%, with differences under 50% off and 85% right in sign). RPBE met it. Trends between faces are barely tested. No measured case had a halogen, a precursor or a large ligand, or was on Mo or a silicide.", "A random 162 steps were searched again on PET-MAD alone, about three times as hard and from another seed. In rev-vdW-DF2 its top was over 0.1 eV lower (about 14% of a typical barrier) in 24, and that much higher in 11. Only 10 of the lower ones were converged saddles that lead to the products, and those were at most 0.5 eV lower.", "As a test of the program alone, VASP made r²SCAN+rVV10 single points on the same structures for 1099 steps of smaller fragments without spin. Its barriers differed from our DFT code's by a mean 0.004 eV (0.6% of their mean size), and by at most 0.03."], "outcome": "The top is a saddle that was converged on DFT's forces, with a negative curvature along its mode. DFT relaxations from its two sides gave the structures before and after it. Those could stop at 0.05 eV/Å, so either may be a shelf and no true minimum.", "top_above_the_reactants_eV": {"rev-vdW-DF2": 1.8, "r²SCAN+rVV10": 1.94, "optB88-vdW": 1.72, "RPBE": 1.77, "range": "0.22 eV, 12% of their mean size (0.22 eV without RPBE)"}, "reaction_energy_eV": {"rev-vdW-DF2": 0.13, "r²SCAN+rVV10": 0.22, "optB88-vdW": 0.06, "RPBE": 0.26, "range": "0.20 eV, 119% of their mean size (0.16 eV without RPBE)", "signs": "agree"}, "rates": {"about": "By transition-state theory, at kT/h over the highest in free energy of the top and the two sides, with no tunnelling, diffusion or count of equivalent paths. Where two fragments meet, a constant is per site, and is to be multiplied by both coverages. The adsorbate's atoms vibrate harmonically on a rigid slab, with imaginary modes and those under 50 cm⁻¹ raised to that, which understates the entropy of what is loosely bound.", "°C": [200, 300, 400], "forward": {"rev-vdW-DF2_zero_point_change_to_the_top_eV": -0.09, "rev-vdW-DF2_prefactor_over_the_top_at_300_°C_per_s": "1.0e+13", "log10_rate_constant_per_s": {"rev-vdW-DF2": [-5.3, -2.0, 0.3], "r²SCAN+rVV10": [-6.8, -3.3, -0.8], "optB88-vdW": [-4.5, -1.4, 0.8], "RPBE": [-5.0, -1.8, 0.4], "range": [2.3, 1.9, 1.6], "range_without_RPBE": [2.3, 1.9, 1.6]}}, "backward": {"rev-vdW-DF2_zero_point_change_to_the_top_eV": -0.02, "rev-vdW-DF2_prefactor_over_the_top_at_300_°C_per_s": "2.4e+13", "log10_rate_constant_per_s": {"rev-vdW-DF2": [-4.2, -1.1, 1.1], "r²SCAN+rVV10": [-4.8, -1.6, 0.7], "optB88-vdW": [-4.2, -1.0, 1.2], "RPBE": [-2.5, 0.3, 2.3], "range": [2.3, 1.9, 1.6], "range_without_RPBE": [0.6, 0.6, 0.5]}}}, "in_rev-vdW-DF2": {"apart": {"CHCN*": "C to 2 Al; N to 2 Al", "CH*": "C to 4 Al", "CN*": "C to 2 Al and 1 Ni; N to 2 Al"}, "along_the_path": {"before": {"eV_against_the_top_on_the_structures_mesh": -1.75, "parting_C1–C3_Å": 1.37, "bonded": "C to 2 Al; N to 1 Al"}, "top": {"eV_against_the_top_on_the_structures_mesh": 0.0, "parting_C1–C3_Å": 2.23, "bonded": "C to 2 Al (×2); N to 1 Al"}, "after": {"eV_against_the_top_on_the_structures_mesh": -1.34, "parting_C1–C3_Å": 4.34, "bonded": "C to 4 Al; C to 2 Al; N to 1 Al"}}, "at_the_top": {"bonds_to_the_slab_Å": {"C1–Al(s)": [1.94, 1.97], "C3–Al(s)": [2.06, 2.28], "N4–Al(s)": [1.97]}, "own_bonds_Å": {"C1–H2": 1.1, "C3–N4": 1.22}, "bader_charge_e": -2.64, "bader_charges_e": {"C1": -1.47, "H2": 0.05, "C3": 0.25, "N4": -1.47}, "work_function_eV": {"clean": 4.22, "with_it": 4.49}, "largest_move_of_a_slab_atom_Å": 0.18, "wavenumbers_cm-1": "347i 129 230 308 361 399 485 552 630 718 1718 3040", "structure_Å": "C1 0.00 0.00 1.44; H2 -0.14 0.09 2.52; C3 1.88 -1.20 1.57; N4 1.64 -2.33 1.93; Al(s) 0.55 1.25 0.06; Al(s) -0.95 -1.07 0.09; Al(s) 2.97 -0.37 0.03; Al(s) 1.45 -2.83 0.04"}}, "run_times": ["a search for a fragment's poses with the learned potential PET-MAD (88 atoms): 464 s on 16 vCPUs (AMD EPYC).", "a search for a step's saddles with the learned potential PET-MAD (88 atoms): 510 s on 16 vCPUs (Intel Xeon).", "rev-vdW-DF2 search for a saddle and its ends in our DFT code, with the learned potential PET-MAD choosing the steps (88 atoms): 1,290 s on 16 vCPUs (Intel Xeon).", "rev-vdW-DF2 relaxation of a slab in our DFT code (84 atoms): 53 s on 16 vCPUs (Intel Xeon).", "rev-vdW-DF2 single point on a slab in our DFT code, with a search for lower electronic states, 3 runs (84 to 88 atoms): 25 to 516 s each on 16 vCPUs (AMD EPYC, Intel Xeon).", "r²SCAN+rVV10 single point on a slab in our DFT code, with a search for lower electronic states, 2 runs (84 to 88 atoms): 130 to 214 s each on 16 vCPUs (AMD EPYC, Intel Xeon).", "optB88-vdW single point on a slab in our DFT code, with a search for lower electronic states, 2 runs (84 to 88 atoms): 37 to 47 s each on 16 vCPUs (AMD EPYC).", "RPBE single point on a slab in our DFT code, with a search for lower electronic states, 2 runs (84 to 88 atoms): 38 to 58 s each on 16 vCPUs (Intel Xeon).", "searches for saddles and their ends with a learned potential, and not DFT (88 atoms): 16 s on one shared H100.", "rev-vdW-DF2 force constants of an adsorbate by finite differences in our DFT code (88 atoms): 372 s on 16 vCPUs (Intel Xeon)."]}